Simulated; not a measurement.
{"fragment": "SiCl(CH3)3", "formula": "SiC3H9Cl", "face": "Cu(111)", "about": "Part of a network of reactions for the thermal atomic layer deposition of Cu on itself. The slab was cut from the crystal at rev-vdW-DF2's lattice (a = 3.608 Å), and is 6.2 Å thick, with its lowest 50% of atoms held. In rev-vdW-DF2's tests of this slab with Cl, CO and an adatom, a finer k-mesh than the energies' moved an energy of adsorption by up to 0.02 eV (1.4%), a wider cell (where the site was the same) by 0.03 eV (2.2%), and more held layers by 0.04 eV (3.0%), where the percentages are of those energies' mean size.", "method": "Plane-wave PAW DFT. rev-vdW-DF2 made the structures and vibrations, from starts that learned potentials proposed, and r²SCAN+rVV10, optB88-vdW and RPBE are single points on those structures. optB88-vdW is close kin to rev-vdW-DF2, so their agreement shows little, and RPBE has no dispersion, so it binds large fragments too weakly. A star marks what is adsorbed. Each fragment is alone in its cell on a clean face, where a film that grows is crowded and rough. Energies are electronic, with no zero-point energy unless they say so. The slab is Cu64, with its lowest 32 atoms held, in a cell of 0.90 nm² by 25 Å, with a dipole correction. Its k-mesh is 2×2 shifted for structures and 4×4 shifted for energies, which are extrapolated from a Gaussian smearing of 0.2 eV. Each energy had a search for lower electronic states. rev-vdW-DF2's also tested for a magnet, and the other methods have spin only where it found one. Free molecules and solids were relaxed in rev-vdW-DF2 too, in cells and meshes of their own, and each method has one cutoff for them and the slab. Atoms count as bonded within 1.22 times the sum of their covalent radii plus 0.1 Å, and hollows of different stacking aren't told apart. Wavenumbers are with the slab held still, so by the reduced mass the stretch of a bond to one of its atoms is too low, by up to about half where that atom is much the lighter.", "search": "The learned potential PET-MAD relaxed 112 starts, which were made by bringing the free molecule down onto the face, so a form that lies behind a barrier isn't among them. It then tried 96 changes to the lowest. Another learned potential relaxed 144 more starts. DFT relaxed 5 of the proposed structures.", "known_errors": ["Against 9 binding energies of H, O and small molecules on Ru, Rh and Ir, derived from measurements, the mean absolute error was 0.33 eV (29% of the mean size) in rev-vdW-DF2, 0.49 (43%) in r²SCAN+rVV10, 0.33 (29%) in optB88-vdW and 0.29 (25%) in RPBE. In rev-vdW-DF2, all of them were too strong. RPBE's error is mostly that of NH₃ and two alkanes, which it binds too weakly or not at all. In rev-vdW-DF2, 7 differences between them of over 0.2 eV (0.61 on average) were 25% off, and 100% had the right sign. So rev-vdW-DF2 missed our pass mark (0.2 eV and 25%, with differences under 50% off and 85% right in sign). Trends between faces are barely tested. No measured case had a halogen, a precursor or a large ligand, or was on Mo or a compound.", "A random 75 early fragments were searched again, about three times as hard and from another seed. In rev-vdW-DF2 that found a state over 0.1 eV lower (3% of a mean formation energy) in 6 of them, by at most 0.8 eV. The larger ones among them had had about 50 to 65 starts on PET-MAD, where later ones have 112."], "adsorption_energy_eV": {"reaction": "SiCl(CH3)3(g) → SiCl(CH3)3*", "rev-vdW-DF2": -0.44, "r²SCAN+rVV10": -0.59, "optB88-vdW": -0.56, "RPBE": 0.33, "range": "0.92 eV, 192% of their mean size (0.15 eV without RPBE)", "signs": "differ, but only by RPBE's"}, "formation_energy_eV": {"reaction": "3 CH4(g) + SiH4(g) + HCl(g) → SiCl(CH3)3* + 4 H2(g)", "rev-vdW-DF2": -0.78, "r²SCAN+rVV10": -0.93, "optB88-vdW": -0.94, "RPBE": 0.42, "range": "1.36 eV, 177% of their mean size (0.16 eV without RPBE)", "signs": "differ, but only by RPBE's"}, "desorption": {"about": "Whole, by detailed balance with an ideal gas, assuming that every collision sticks with no barrier, on 15 sites a nm². It may react sooner. The adsorbate's atoms vibrate harmonically on a rigid slab, with imaginary modes and those under 50 cm⁻¹ raised to that, which understates the entropy of what is loosely bound.", "°C": [200, 300, 400], "rev-vdW-DF2_zero_point_change_on_adsorbing_eV": -0.0, "free_energy_of_adsorption_at_10_Pa_eV": {"rev-vdW-DF2": [0.71, 0.94, 1.17], "r²SCAN+rVV10": [0.57, 0.8, 1.02], "optB88-vdW": [0.6, 0.82, 1.05]}, "log10_rate_constant_per_s": {"rev-vdW-DF2": [11.5, 12.1, 12.5], "r²SCAN+rVV10": [9.9, 10.8, 11.5], "optB88-vdW": [10.2, 11.1, 11.7], "range": [1.6, 1.3, 1.0]}, "unbound_at_this_structure_or_too_weakly_bound_for_a_rate_in": ["RPBE"]}, "in_rev-vdW-DF2": {"bonded": "no bond to the slab", "bonds_to_the_slab_Å": "none, and the nearest contact is 2.64 Å", "own_bonds_Å": {"C1–Si5": 1.86, "Si5–C6": 1.86, "Si5–C10": 1.87, "Si5–Cl14": 2.13}, "bader_charge_e": -0.02, "bader_charges_e": {"C1": -0.74, "Si5": 2.79, "C6": -0.74, "C10": -0.72, "Cl14": -0.75}, "work_function_eV": {"clean": 5.02, "with_it": 4.02}, "largest_move_of_a_slab_atom_Å": 0.06, "wavenumbers_cm-1": "5 18 25 38 53 59 142 157 167 169 170 213 220 223 425 614 668 680 682 747 749 830 841 844 1238 1239 1247 1385 1386 1390 1398 1407 1414 2909 2909 2943 2981 2982 3015 3016 3017 3030", "structure_Å": "C1 0.00 0.00 3.61; H2 -0.04 0.90 4.25; H3 -0.93 -0.58 3.76; H4 0.02 0.34 2.56; Si5 1.51 -1.01 4.02; C6 3.10 -0.12 3.62; H7 3.12 0.21 2.57; H8 3.98 -0.77 3.78; H9 3.21 0.77 4.26; C10 1.48 -1.65 5.78; H11 2.34 -2.29 5.98; H12 1.51 -0.80 6.48; H13 0.56 -2.22 5.97; Cl14 1.45 -2.76 2.80"}, "run_times": ["a search for a fragment's poses with the learned potential PET-MAD (78 atoms): 723 s on 16 vCPUs (Intel Xeon).", "relaxations with a learned potential, and not DFT (78 atoms): 19 s on one shared H100.", "rev-vdW-DF2 relaxation of a slab, 6 runs (64 to 78 atoms): 33 to 616 s each on 16 vCPUs (AMD EPYC, Intel Xeon).", "rev-vdW-DF2 single point on a slab, with a search for lower electronic states, 3 runs (64 to 78 atoms): 22 to 801 s each on 16 vCPUs (AMD EPYC).", "r²SCAN+rVV10 single point on a slab, with a search for lower electronic states, 2 runs (64 to 78 atoms): 210 to 347 s each on 16 vCPUs (AMD EPYC, Intel Xeon).", "optB88-vdW single point on a slab, with a search for lower electronic states, 2 runs (64 to 78 atoms): 73 to 161 s each on 16 vCPUs (Intel Xeon).", "RPBE single point on a slab, with a search for lower electronic states, 2 runs (64 to 78 atoms): 50 to 184 s each on 16 vCPUs (AMD EPYC, Intel Xeon).", "rev-vdW-DF2 force constants of an adsorbate by finite differences in the DFT code, 3 runs (78 atoms): 479 to 670 s each on 16 vCPUs (AMD EPYC, Intel Xeon)."]}